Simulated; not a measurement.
{"formula": "AgRhS2", "space_group": "P3m1", "property": "refractive index and optical absorption", "method": {"name": "r²SCAN by independent particles, moved to HSE06's gap, without excitons, local fields, phonons or spin–orbit coupling", "program": "dft", "known_error": "In our tests on 54 crystals with direct gaps over 1.2 eV, it missed the refractive index measured below the gap by 3% on average, while Abbe numbers were about a quarter too high, and absorption near the edge was often only half the measured."}, "notes": ["The onsets share the error of HSE06's gap. In our tests on 13 compounds of Ru, Rh or Os without moments, to which it gave under 2.3 eV, HSE06's gap was always wider than the measured one, by 0.35 eV on average.", "Coordinates of k are in the reciprocal axes of the conventional cell.", "The remaining notes are on the crystal's structure and ground state.", "r²SCAN puts Cu's and Ag's filled d levels too high, so such a compound's gap is typically 0.6 to 1.1 eV too narrow, and can close."], "caution": "Some of these results are doubtful; see the notes after them.", "values": {"refractive_index_at_long_wavelengths": 3.55, "electronic_permittivity": 12.6, "refractive_index_at_589_nm": 5.36, "refractive_index_at_589_nm_by_polarisation": {"across c": 5.41, "along c": 5.29}, "birefringence_at_long_wavelengths": 0.179, "birefringence_at_589_nm": 0.116, "abbe_number": null, "onset_of_direct_absorption_at_1_per_μm_eV": 1.84, "onset_above_band_gap_eV": 0.28, "onset_of_direct_absorption_at_10_per_μm_eV": 1.93, "direct_absorption_at_589_nm_per_μm": 25, "efficiency_of_an_ideal_solar_cell_0.5_μm_thick_by_direct_absorption_percent": 21.4}, "structure": {"cell": {"a": 3.504, "c": 6.822}, "sites": [["Ag", "1a", 0, 0, 0], ["Rh", "1b", "1/3", "2/3", 0.4711], ["S", "1a", 0, 0, 0.644], ["S", "1c", "2/3", "1/3", 0.275]], "relaxed_in": "r²SCAN", "starting_structure": "a calculated one from the Alexandria database"}, "ground_state": {"method": "r²SCAN", "program": "dft", "energy_above_hull_meV_per_atom": 60, "magnetic_order": "none"}, "notes_on_the_results": {"notes": ["Every transition is moved up by 0.79 eV, which makes the least direct gap 1.84 eV, as in HSE06. The band gap in HSE06 is 1.56 eV, and without phonons nothing is absorbed between the two.", "The transition across r²SCAN's least direct gap, at a point near k = (0.26, 0.03, 0.35), is weak: its Kane energy 2|p|²/m is 0.74 eV, as a mean over polarisations (0.61 across c and 1.0 along c). The first transition at that point whose mean Kane energy is 1 eV or more lies 1.09 eV higher. But absorption is strong just above that gap, so the transition across the least direct gap doesn't describe the edge.", "Up to 9 eV, the mean ε₂, smoothed by 0.1 eV, has peaks of 16 at 2.3 eV, 15 at 3.4 eV, 9.7 at 5.4 eV and 5.4 at 7.7 eV.", "Light of 589 nm lies above the direct gap, so the index there is the real part of a complex one, which we haven't tested and which can change fast with the wavelength. The mean index doesn't rise from 656 nm to 486, where it is 4.88 and 3.87, so it has no Abbe number.", "Sunlight (AM1.5G) offers 26.8 mA/cm² above the band gap of 1.56 eV, of which a film 500 nm thick on a mirror, with no reflection at its front, absorbs 18.6 by direct transitions. With only the radiative loss of a perfect absorber with that gap, a film's efficiency would be 21.4%.", "Spin–orbit coupling, which is left out, narrows the band gap by 0.06 eV, and may move the onsets by as much.", "The remaining notes are on the crystal's structure and ground state.", "The crystal lies 60 meV per atom above another structure of this formula, one from OQMD in space group P2_1/m."]}, "run_times": {"this_property": ["HSE06 single point with band energies (4 atoms, 243 k-points, bands at 7 k-points): 18 s on 16 vCPUs (Intel Xeon).", "r²SCAN single point with independent-particle optics (4 atoms, 500 k-points, 45 bands, k·p interpolation between the k-points): 22 s on 4 vCPUs (Intel Xeon).", "r²SCAN single point with independent-particle optics (4 atoms, 500 k-points, 1 k-point for the optics, 12 empty bands): 14 s on 4 vCPUs (Intel Xeon).", "Together these used 7.2 vCPU-minutes."]}}